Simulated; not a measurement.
{"formula": "Ba5SnTe6", "space_group": "C2/m", "property": "point defect", "of": {"defect": "K on Ba's site", "site": ["Ba", "2a", 0, 0, 0]}, "method": {"name": "HSE06 supercell at one k-point, with the atoms held where r²SCAN+rVV10 left them after a search in PBEsol, and corrected for its size", "program": "VASP 6.6.1, with our DFT code for the band gap and the permittivities, and pydefect 0.10.1 for the correction"}, "notes": ["Only the nearest neighbours are listed, so longer bonds may be left out.", "The remaining notes are on the crystal's structure and ground state.", "The gap in r²SCAN+rVV10 is typically 20 to 30% too narrow, by our tests.", "With spin–orbit coupling a gap in r²SCAN+rVV10 is usually too narrow, so it needn't be nearer the real one than the gap without."], "caution": "Some of these results are doubtful; see the notes after them.", "values": {"host_band_gap_eV": 2.3, "stable_charges": null, "transition_levels": [{"charges": "0/-1", "above_valence_band_eV": null, "below_conduction_band_eV": null}]}, "structure": {"cell": {"a": 8.472, "b": 14.67, "c": 8.472, "beta": 109.51}, "sites": [["Ba", "2a", 0, 0, 0], ["Ba", "4g", 0, 0.3315, 0], ["Ba", "4h", 0, 0.1661, 0.5], ["Sn", "2d", 0, 0.5, 0.5], ["Te", "4i", 0.2618, 0, 0.7429], ["Te", "8j", 0.2403, 0.34, 0.7414]], "relaxed_in": "r²SCAN+rVV10", "starting_structure": "a calculated one from the Alexandria database"}, "ground_state": {"method": "r²SCAN+rVV10", "program": "our DFT code", "energy_above_hull_meV_per_atom": 37, "magnetic_order": "none"}, "notes_on_the_results": {"notes": ["Charges from +1 to −1 were calculated, in a supercell of 48 atoms whose images lie 12.9 Å apart. There, at one mean-value k-point, away from Γ, VASP relaxed twelve defect structures with PBEsol, and then, with r²SCAN+rVV10, the best at each charge that the defect held. A relaxation stops, often at its first step in the second functional, once it is predicted to gain under 4 meV more in the first or 8 meV in the second, and that gain is counted. One that runs out of steps may have up to 50 meV left. The size correction (after Kumagai and Oba) uses a static permittivity of 24 to 33 by axis. Of three sites it is on the one that is lowest at a charge of −1, by 0.03 and 0.17 eV in PBEsol. Its other charges were started only there, and on another site its levels may differ.", "VASP then ran HSE06 on two of the defect's structures and on the perfect cell, with the atoms held. Those are the states that were stable in r²SCAN or might become so, and the hybrid hasn't tested any other charge. The valence-band top is the perfect cell's highest level, moved by r²SCAN's step from its k-point to the true top, and the gap of 2.3 eV is HSE06's by our DFT code. These values leave out spin–orbit coupling, which narrows the ground state's gap by 0.13 eV.", "The study in r²SCAN has these doubts. A hole traps itself beside it by 0.41 eV, and in the perfect crystal by perhaps 0.27 eV, so the defect hardly binds it, and the energy and levels at a charge of 0 aren't counted. The hybrid ran only on its structures, so a level beside a charge of 0 isn't settled here either.", "As the Fermi level rises through the gap, the defect's charge seems to go from 0 to −1. (0/−1) isn't settled: at a charge of 0, the study in r²SCAN, with self-interaction taken out, traps its hole, and the hybrid binds it less than that study does, and by under 0.6 eV if at all, on a structure from that study. It isn't known whether the defect can turn positive.", "Counting from the valence-band top, the study from r²SCAN+rVV10's energies, in the same gap, has (0/−1) at 0.41 eV. That study's energy at a charge of 0 isn't plain r²SCAN's, whose self-interaction tends to spread a carrier. The trapped hole's energy is taken from its orbital, as calculated in the same structure without that carrier. Not all of that study's levels are settled.", "At a charge of −1, it has 6 Te at 3.47 to 3.73 Å, where Ba had 6 Te at 3.45 to 3.59 Å.", "With self-interaction taken out, the study in r²SCAN traps a hole 0.41 eV from the valence-band top, at a charge of 0. Methods can differ by half an eV or more on such a carrier, even on one structure.", "These further numbers aren't settled. A state at a charge of 0 isn't counted, since a carrier is bound less than in r²SCAN with its self-interaction taken out. If it is counted, then by HSE06's own states, at 0 and −1, (0/−1) lies 0.28 eV above the valence-band top. The energy of so spread a hole depends on the cell. At its one k-point, the perfect crystal's highest filled level lies 0.00 eV below the valence-band top, and the hole gains up to 0.07 eV by exchange with itself.", "No starting structure put a second hole into the first one's distortion, so a state with two may lie lower than any here, which would deepen its level or add one."], "on_the_method": {"known_error": "Only two deep acceptors' levels were checked, which were 0.06 and 0.13 eV deeper than measured."}}, "run_times": {"this_property": ["Our DFT code, r²SCAN single point, 2 runs (12 atoms): 12 s (3×3×3 k-mesh) and 26 s (84 k-points) on 4 vCPUs (AMD EPYC).", "Our DFT code, r²SCAN single point with band energies, 2 runs (12 atoms, 3×3×3 k-mesh): 12 s (bands at 37 k-points) and 16 s (bands at 52 k-points) on 16 vCPUs (AMD EPYC).", "Our DFT code, r²SCAN single point with band energies (12 atoms, 3×3×3 k-mesh, bands at 10 k-points): 16 s on 4 vCPUs (AMD EPYC).", "Our DFT code, HSE06 single point with band energies, 2 runs (12 atoms, 3×3×3 k-mesh): 2.9 min (bands at 1 k-point) and 3.9 min (bands at 4 k-points) on 16 vCPUs (AMD EPYC).", "Our DFT code, r²SCAN single point with band energies (12 atoms, 36 k-points, bands at 4 k-points): 23 s on 4 vCPUs (AMD EPYC).", "Our DFT code, r²SCAN DFPT Γ-point phonons, permittivity and Born charges with their ground state (12 atoms, 32 k-points, further k-points of its own for the field's response): 67 s on 16 vCPUs (AMD EPYC).", "Our DFT code, r²SCAN DFPT Γ-point phonons with their ground state (12 atoms, 5×5×5 k-mesh): 1.8 min on 16 vCPUs (AMD EPYC).", "pydefect, finite-size charge corrections, 18 runs: 2 to 3 s each on 4 vCPUs, summing to 37 s.", "Its runs, timed or not, include those on the perfect crystal, and the semilocal search for the defect's structures."]}}